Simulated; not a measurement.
{"series": "Sc(Me-amd)Cp2* → Sc(CH3NC(CH3)NCH2)Cp2* + H* (Me-amd is N,N'-dimethylacetamidinate, C4H9N2) (Cp is cyclopentadienyl, C5H5) on Al₃Sc(111)", "what_changes": "the layer that covers the face", "about": "These values are gathered from the members' own records, and the series may have further members that aren't given here. A pair of members is compared in the methods that have both. The methods disagree on it if two put it in opposite orders, each by more than any stated margin, and it's otherwise too close to tell if one is within that margin. Signs are counted likewise. A percentage is null where the mean size is within the margin. Agreement between methods doesn't show that they're right.", "quantities": [{"quantity": "the top above the free molecule, in eV", "methods_and_checks": ["Plane-wave PAW DFT. rev-vdW-DF2 made the structures and vibrations, from starts that learned potentials proposed, and r²SCAN+rVV10, optB88-vdW and RPBE are single points on those structures. optB88-vdW is close kin to rev-vdW-DF2, so their agreement shows little. RPBE has no dispersion, so it binds large fragments too weakly, to the slab and to each other. A star marks what is adsorbed. Energies are electronic, with no zero-point energy unless they say so. PET-MAD ran with D3 dispersion. A covered cell keeps its whole layer, and no barrier to getting through that is counted. Against 15 barriers of small molecules on Ru, Rh, Ir and NiAl, derived from measurements (three are those of functionals that match molecular beams, one of them RPBE), the mean absolute error was 0.41 eV (46% of the mean size) in rev-vdW-DF2, 0.50 (55%) in r²SCAN+rVV10, 0.35 (39%) in optB88-vdW and 0.16 (18%) in RPBE. On average rev-vdW-DF2 put the 7 from the gas 0.56 eV (77%) too low, the 5 splittings on the surface 0.29 eV (31%) too low and the 3 recombinations 0.28 eV (22%) too high. In rev-vdW-DF2, 29 differences between them of over 0.2 eV (0.87 on average) were 58% off, and 86% had the right sign. So rev-vdW-DF2 missed our pass mark (0.2 eV and 25%, with differences under 50% off and 85% right in sign). RPBE met it. Trends between faces are barely tested. No measured case had a halogen, a precursor or a large ligand, or was on Mo or a silicide. That check is of clean faces. Among spectators only two values were checked, water's binding among O on Ru and CO's barrier to burning among O on Rh (with 0.44 of a layer, against the measured 0.5), and the mean absolute error was 0.18 eV (20% of the mean size) in rev-vdW-DF2, 0.33 (37%) in r²SCAN+rVV10, 0.18 (21%) in optB88-vdW and 0.27 (30%) in RPBE. These are too few for a pass."], "members": [{"member": "none", "rev-vdW-DF2": 0.01, "r²SCAN+rVV10": 0.04, "optB88-vdW": -0.1, "RPBE": 1.41}, {"member": "(Cp)*, 4 in the cell, or 2.0 a nm² (Cp is cyclopentadienyl, C5H5)", "note": "Its own record lists doubts.", "rev-vdW-DF2": 0.1, "r²SCAN+rVV10": 0.17, "optB88-vdW": -0.17, "RPBE": 1.84}, {"member": "Me-amd*, 4 in the cell, or 2.0 a nm² (Me-amd is N,N'-dimethylacetamidinate, C4H9N2)", "rev-vdW-DF2": 0.38, "r²SCAN+rVV10": 0.56, "optB88-vdW": 0.06, "RPBE": 1.85}, {"member": "CH3CH(CH2)CH3*, 5 in the cell, or 2.5 a nm² (CH3CH(CH2)CH3 is isobutyl, C4H9)", "note": "Its own record lists doubts.", "rev-vdW-DF2": 0.01, "r²SCAN+rVV10": 0.06, "optB88-vdW": -0.3, "RPBE": 2.17}, {"member": "C2H5*, 7 in the cell, or 3.4 a nm²", "rev-vdW-DF2": 0.5, "r²SCAN+rVV10": 0.64, "optB88-vdW": 0.21, "RPBE": 2.24}, {"member": "CH3*, 14 in the cell, or 6.9 a nm²", "rev-vdW-DF2": 1.08, "r²SCAN+rVV10": 1.14, "optB88-vdW": 0.84, "RPBE": 2.62}, {"member": "H*, 14 in the cell, or 6.9 a nm²", "note": "Its own record lists doubts.", "rev-vdW-DF2": 0.42, "r²SCAN+rVV10": 0.54, "optB88-vdW": 0.27, "RPBE": 1.78}, {"member": "Sc*, 21 in the cell, or 10.3 a nm²", "note": "Its own record lists doubts.", "rev-vdW-DF2": -4.02, "r²SCAN+rVV10": -4.15, "optB88-vdW": -4.07, "RPBE": -1.13}, {"member": "Al*, 31 in the cell, or 15.3 a nm²", "note": "On the lowest proposed path DFT couldn't converge this step's saddle, so the barrier is only an estimate, which may be too high or too low. Its own record lists doubts. ", "rev-vdW-DF2": 0.54, "r²SCAN+rVV10": 0.71, "optB88-vdW": 0.32, "RPBE": 1.79}], "agreement": {"margin": 0.05, "all methods but RPBE": {"on_each_member's_sign": {"agree": 6, "disagree": 2, "too_close_to_tell": 1}, "on_each_pair's_order": {"agree": 30, "disagree": 2, "too_close_to_tell": 4}}, "all methods": {"on_each_member's_sign": {"agree": 6, "disagree": 3}, "on_each_pair's_order": {"agree": 22, "disagree": 11, "too_close_to_tell": 3}}, "r²SCAN+rVV10 against rev-vdW-DF2": {"on_each_member's_sign": {"agree": 7, "disagree": 0, "too_close_to_tell": 2}, "on_each_pair's_order": {"agree": 33, "disagree": 0, "too_close_to_tell": 3}, "mean_difference": 0.0767, "mean_absolute_difference_as_percent_of_the_mean_size": 13.5, "mean_absolute_difference_in_changes_between_members_as_percent_of_their_mean_size": 8.2}, "optB88-vdW against rev-vdW-DF2": {"on_each_member's_sign": {"agree": 6, "disagree": 1, "too_close_to_tell": 2}, "on_each_pair's_order": {"agree": 30, "disagree": 2, "too_close_to_tell": 4}, "mean_difference": -0.218, "mean_absolute_difference_as_percent_of_the_mean_size": 27.8, "mean_absolute_difference_in_changes_between_members_as_percent_of_their_mean_size": 8.6}, "RPBE against rev-vdW-DF2": {"on_each_member's_sign": {"agree": 7, "disagree": 0, "too_close_to_tell": 2}, "on_each_pair's_order": {"agree": 24, "disagree": 6, "too_close_to_tell": 6}, "mean_difference": 1.73, "mean_absolute_difference_as_percent_of_the_mean_size": 220.3, "mean_absolute_difference_in_changes_between_members_as_percent_of_their_mean_size": 42.6}}}]}